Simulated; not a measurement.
{"formula": "Tl5Te3", "space_group": "I4/mcm", "property": "plasma frequency and Fermi velocity", "method": {"name": "r²SCAN+rVV10", "program": "The DFT code and BoltzTraP2 26.3.1", "known_error": "In our tests on 28 metals, its plasma frequencies missed the measured ones by 13% in the median and were mostly too high, most of all in the magnets Fe and FeSn, at 1.7 and 2.6 times the measured."}, "notes": ["BoltzTraP2 interpolated the bands from 1992 irreducible k-points. The sums over the Fermi surface are at 300 K, without spin–orbit coupling. The plasma frequency is Drude's, unscreened. All electrons are taken to have one mean free path λ, which isn't calculated. Correlations that make electrons heavier are left out."], "values": {"plasma_frequency_eV": 2.39, "rms_fermi_velocity_1e5_m_per_s": 4.85, "resistivity_times_mean_free_path_1e-16_ohm_m2": 45.4, "lowest_plasma_frequency_eV": 1.9, "highest_plasma_frequency_eV": 3.15, "resistivity_times_mean_free_path_along_best_axis_1e-16_ohm_m2": 31.2, "resistivity_times_mean_free_path_along_worst_axis_1e-16_ohm_m2": 58.7}, "structure": {"cell": {"a": 8.961, "c": 12.635}, "sites": [["Tl", "4c", 0, 0, 0], ["Tl", "16l", 0.1477, 0.6477, 0.159], ["Te", "4a", 0, 0, 0.25], ["Te", "8h", 0.3414, 0.8414, 0]], "relaxed_in": "r²SCAN+rVV10", "starting_structure": "a measured one from the Crystallography Open Database"}, "ground_state": {"method": "r²SCAN+rVV10", "program": "dft", "energy_above_hull_meV_per_atom": 0, "magnetic_order": "none"}, "notes_on_the_results": {"notes": ["The plasma frequency is 1.90 eV in the ab plane and 3.15 along c, with a root mean square of 2.39. On their own k-mesh, these sums have 0.29 states per eV and atom at the Fermi level.", "The resistivity times λ is 58.7 × 10⁻¹⁶ Ω m² in the ab plane and 31.2 along c, with a harmonic mean of 45.4."]}, "run_times": {"this_property": ["r²SCAN+rVV10 single point with band energies, 10 runs (16 atoms, 5×5×5 k-mesh): from 9 s (bands at 22 k-points) to 1.7 min (bands at 996 k-points) on 16 vCPUs, summing to 5.3 min.", "r²SCAN+rVV10 single point with band energies, 2 runs (16 atoms, 5×5×5 k-mesh): 5 s (bands at 726 k-points) and 5 s (bands at 996 k-points) on one H100 GPU.", "BoltzTraP2, band interpolation and Boltzmann transport, 6 runs (16 atoms, 4 bands): from 2 s (50 irreducible k-points) to 25 s (1,992 irreducible k-points) on 4 vCPUs (Intel Xeon), summing to 44 s.", "Together these used 87 vCPU-minutes and 10 s of an H100."]}}